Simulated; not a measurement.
{"formula": "CoFeP4O12", "space_group": "C2/c", "property": "Bader charges", "method": {"name": "r²SCAN+U (U = 2.3 eV on Co and 2.5 eV on Fe), with Bader's analysis of the density", "program": "our DFT code", "known_error": "In our tests on over 100 crystals, our DFT code's and VASP's mean charges of an element differed by 0.01 e in the median, and by about 0.3 e at most, in perchlorates, where our DFT code's match a calculation with all the electrons."}, "notes": ["Sites are numbered by element in the order of the structure's list, and are given only where an element's atoms differ by 0.05 e or more.", "A Bader charge is not an oxidation state: in a salt it's usually smaller, and in an alloy it also counts how the atoms share the space.", "Our own script averages the atoms' charges, and gives any maximum of the density on a bond between two like atoms of a non-metal or metalloid to those atoms.", "The remaining notes are on the crystal's structure and ground state.", "In our tests on oxides, the gap in r²SCAN with a U missed measured ones by 0.5 eV on average, and was about as often too wide as too narrow.", "r²SCAN+U can choose the wrong magnetic order, or give one to a crystal that really has none."], "values": {"mean_charges_e": {"Co": 1.52, "Fe": 1.6, "P": 3.89, "O": -1.56}, "charges_of_unlike_sites_e": {"O1": -1.53, "O2": -1.53, "O3": -1.61, "O4": -1.6, "O5": -1.53, "O6": -1.53}, "mean_basin_volumes_Å3": {"Co": 9.0, "Fe": 9.7, "P": 2.8, "O": 15.5}}, "structure": {"cell": {"a": 11.861, "b": 8.359, "c": 9.96, "beta": 118.56}, "sites": [["Co", "4c", 0.25, 0.25, 0], ["Fe", "4e", 0, 0.5524, 0.25], ["P", "8f", 0.01, 0.2348, 0.4773], ["P", "8f", 0.195, 0.0065, 0.6968], ["O", "8f", 0.0344, 0.3757, 0.4069], ["O", "8f", 0.0482, 0.2561, 0.918], ["O", "8f", 0.0756, 0.1093, 0.1538], ["O", "8f", 0.142, 0.1399, 0.5658], ["O", "8f", 0.2044, 0.4168, 0.824], ["O", "8f", 0.2322, 0.0761, 0.8479]], "relaxed_in": "r²SCAN+U (U = 2.3 eV on Co and 2.5 eV on Fe)", "starting_structure": "a guess, made by putting other elements into another crystal's structure, and relaxing or resizing it with learned potentials"}, "ground_state": {"method": "r²SCAN+U", "program": "our DFT code", "energy_above_hull_meV_per_atom": 0, "magnetic_order": "antiferromagnetic"}, "run_times": {"this_property": ["Our DFT code, r²SCAN+U single point with Bader charges (72 atoms, 60 k-points, spin-polarised): 4.6 min on 16 vCPUs (AMD EPYC)."]}}